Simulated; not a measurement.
{"formula": "Zr3WN6", "space_group": "Cmc2_1", "property": "Seebeck coefficient against doping and temperature", "of": {"carriers": "holes"}, "method": {"name": "Boltzmann equation at a constant relaxation time, on HSE06's bands with spin–orbit coupling, as our own script fitted them to its levels and r²SCAN's", "program": "The DFT code and BoltzTraP2 26.3.1", "known_error": "In our only tests with gaps over 1 eV in r²SCAN, on three oxides and TiCoSb, whose gaps reach 2.2 eV, it fell short of all 14 measured coefficients, typically by a third."}, "notes": ["BoltzTraP2 interpolated the bands from 252 k-points that symmetry leaves distinct, and misses further points near the edges by about 1 meV.", "Each mass is that of one parabolic band with as many holes and the same conductivity or Seebeck coefficient.", "The values without an axis are for grains of all orientations side by side.", "While one sign of carrier conducts, the coefficient depends on how the relaxation time changes with energy, and not on its length. The second set of values has scattering in proportion to the density of states, which in doped crystals missed measurements by more, nearly always falling short, and sometimes had the wrong sign.", "Doping only moves the Fermi level in the static crystal's bands, which is crude at 10²¹ per cm³. Phonon drag and polarons are left out, and whether the crystal can be so doped or so heated isn't calculated.", "The remaining notes are on the crystal's structure and ground state.", "The gap in r²SCAN is typically 20 to 30% too narrow, by our tests."], "caution": "Some of these results are doubtful; see the notes after them.", "values": {"net_doping_per_cm3": [1e+18, 1e+19, 1e+20, 1e+21], "seebeck_coefficient_microvolt_per_K": {"300 K": [656, 458, 262, 85], "600 K": [728, 530, 332, 142], "900 K": [772, 574, 376, 184]}, "seebeck_coefficient_with_scattering_by_density_of_states_microvolt_per_K": {"300 K": [611, 414, 224, 78], "600 K": [695, 496, 300, 109], "900 K": [733, 535, 337, 140]}, "seebeck_coefficient_by_axis_microvolt_per_K": {"a": {"300 K": [602, 404, 207, 77], "600 K": [762, 565, 374, 241], "900 K": [860, 662, 466, 282]}, "b": {"300 K": [630, 432, 234, 74], "600 K": [754, 556, 361, 206], "900 K": [826, 628, 431, 245]}, "c": {"300 K": [665, 467, 272, 86], "600 K": [722, 524, 325, 125], "900 K": [752, 554, 355, 156]}}, "conductivity_over_relaxation_time_1e18_per_ohm_m_s": {"300 K": [0.015, 0.15, 1.5, 13], "600 K": [0.013, 0.13, 1.2, 11], "900 K": [0.01, 0.1, 1.0, 9.4]}, "conductivity_over_relaxation_time_by_axis_1e18_per_ohm_m_s": {"a": {"300 K": [0.0053, 0.052, 0.47, 2.1], "600 K": [0.0036, 0.036, 0.35, 3.3], "900 K": [0.0042, 0.042, 0.42, 4.5]}, "b": {"300 K": [0.0032, 0.032, 0.3, 1.8], "600 K": [0.0025, 0.025, 0.24, 2.3], "900 K": [0.0025, 0.025, 0.25, 2.6]}, "c": {"300 K": [0.037, 0.37, 3.7, 34], "600 K": [0.031, 0.31, 3.1, 28], "900 K": [0.025, 0.25, 2.4, 21]}}, "fermi_level_below_the_valence_band_top_eV": {"300 K": [-0.14, -0.08, -0.01, 0.09], "600 K": [-0.33, -0.21, -0.08, 0.06], "900 K": [-0.54, -0.36, -0.18, 0.03]}, "conductivity_mass_in_electron_masses": {"300 K": [1.9, 1.9, 1.9, 2.2], "600 K": [2.2, 2.2, 2.3, 2.5], "900 K": [2.7, 2.7, 2.7, 3.0]}, "seebeck_mass_in_electron_masses": {"300 K": [3.5, 3.5, 3.5, 3.0], "600 K": [3.1, 3.1, 3.1, 2.8], "900 K": [2.9, 2.9, 2.9, 2.8]}, "highest_power_factor_over_relaxation_time_1e10_W_per_m_K2_s": {"300 K": 13, "600 K": 23, "900 K": 32}, "doping_at_that_power_factor_per_cm3": {"300 K": 4e+20, "600 K": 7e+20, "900 K": 1e+21}, "seebeck_coefficient_at_that_power_factor_microvolt_per_K": {"300 K": 161, "600 K": 175, "900 K": 184}, "gap_of_these_bands_eV": 2.59}, "structure": {"cell": {"a": 8.592, "b": 10.934, "c": 5.321}, "sites": [["Zr", "4a", 0, 0.0951, 0], ["Zr", "8b", 0.1953, 0.4041, 0.0538], ["W", "4a", 0, 0.299, 0.5816], ["N", "4a", 0, 0.2875, 0.2274], ["N", "4a", 0, 0.4568, 0.7186], ["N", "8b", 0.1616, 0.019, 0.2777], ["N", "8b", 0.1631, 0.2299, 0.7531]], "relaxed_in": "r²SCAN", "starting_structure": "a calculated one from the Alexandria database"}, "ground_state": {"method": "r²SCAN", "program": "dft", "energy_above_hull_meV_per_atom": 0, "magnetic_order": "none"}, "notes_on_the_results": {"notes": ["The bands are r²SCAN's, corrected by a fit to HSE06's own levels at 38 k-points. Near the edges the fit misses a point that is left out of it by about 3 meV, on average.", "The bands have a gap of 2.59 eV, against a gap of 1.97 eV in r²SCAN with spin–orbit coupling.", "Within 0.3 eV of their top, the valence bands have maxima at the zone-boundary point k = (0, 1, 0) (one valley), at the zone-boundary point k = (0, 1, 0) (one valley, 0.15 eV lower), at the zone-boundary point k = (0, 1, 0.5) (one valley, in one spin–orbit branch, 0.25 eV lower) and at a point near k = (0, 1, 0.17) (2 valleys, 0.27 eV lower). Here k is in the reciprocal axes of the conventional cell. Valleys with a barrier of under 15 meV between them count as one. Where the coupling parts the spins, a valley that is named for a point may lie beside it.", "The highest power factor is sought among the dopings of 10¹⁷ to 10²¹ per cm³ that give the coefficient the carriers' own sign, and leave the Fermi level within 0.5 eV of the gap. At 900 K it is still rising at one of those limits."]}, "run_times": {"this_property": ["r²SCAN+SOC single point with band energies, 8 runs (20 atoms, 48 k-points): from 15 s (bands at 8 k-points) to 80 s (bands at 62 k-points) on 16 vCPUs (AMD EPYC), summing to 5.4 min.", "Gaussian-process model of a hybrid's correction to the bands, 3 runs: 2 to 3 s each on 4 vCPUs (AMD EPYC), summing to 7 s.", "HSE06+SOC single point with band energies, 3 runs (20 atoms, 16 k-points, light settings): from 3.4 min (bands at 9 k-points) to 4.0 min (bands at 12 k-points) on 16 vCPUs (AMD EPYC), summing to 11 min.", "BoltzTraP2, band interpolation and Boltzmann transport (20 atoms, 26 bands, 252 irreducible k-points): 7 s on 4 vCPUs (AMD EPYC).", "BoltzTraP2, band interpolation and search for valleys (20 atoms, 26 bands, 252 irreducible k-points): 3 s on 4 vCPUs (AMD EPYC).", "Together these used 4.3 vCPU-hours."]}}